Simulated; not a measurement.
{"formula": "CaMgRh2Ge2", "space_group": "P4mm", "property": "orbital make-up of the electronic states", "method": {"name": "r²SCAN, with Löwdin's projections of the states", "program": "our DFT code", "known_error": "In our tests on 61 crystals, our DFT code and VASP agreed within 0.05 eV on a centre and 1 point on a share nine times in ten, but another choice of orbitals often changes a share by 10 to 60% of itself, and typically moves a centre by 0.1 eV, or by 0.3 for an early metal's d and 0.7 for a metal's p."}, "notes": ["Our DFT code projects the states on free atoms' orbitals, made orthogonal by Löwdin's method, and our own script averages over energy, so counts and shares are approximate.", "A shell's centre is the mean energy of the middle 80% of its filled states, over all its element's atoms, and its marks are the means around their 10% and 90% points. Its count includes its share of the bonds, so a formally empty shell has one too.", "Energies are from the Fermi level, and states are counted down to −12 eV, or −17 for Ge 4s and Ge 4p. A shell may have gaps between its marks, so its centre is a mean and needn't be a level. Weight in a distant band can pull a mark far out, and the centre too.", "Densities of states are of both spins, and are converged to about 5%, except beside narrow peaks and in dips. Those at the Fermi level are averaged over about 0.1 eV, so beside a steep edge they take in its tail.", "The rest of the states lies in shells that aren't named, such as most elements' outer s, or in no orbital, as between the atoms. Most metals' empty p shells aren't projected on, so their neighbours' counts and shares take in part of that weight.", "The empty d shell of Ca is projected on for the shares, and not for the counts.", "The d shell of Ca is wide enough to take in part of the neighbours' states, so its weight at the Fermi level can be too high."], "structure": {"cell": {"a": 4.096, "c": 6.724}, "sites": [["Ca", "1a", 0, 0, 0], ["Mg", "1b", 0.5, 0.5, 0.3557], ["Rh", "2c", 0.5, 0, 0.6535], ["Ge", "1a", 0, 0, 0.4419], ["Ge", "1b", 0.5, 0.5, 0.8627]], "relaxed_in": "r²SCAN", "starting_structure": "a calculated one from the Open Quantum Materials Database"}, "values": {"filled_shells": {"Rh 4d": {"electrons_per_atom": 8.5, "centre_eV": -3.15, "lower_mark_eV": -5.2, "upper_mark_eV": -1.6}, "Ge 4s": {"electrons_per_atom": 1.6, "centre_eV": -9.23, "lower_mark_eV": -10.3, "upper_mark_eV": -3.9}, "Ge 4p": {"electrons_per_atom": 3.3, "centre_eV": -3.45, "lower_mark_eV": -5.5, "upper_mark_eV": -0.9}}, "states_at_the_fermi_level_per_eV_per_atom": 0.42, "mean_states_per_eV_per_atom_in_ranges_from_the_fermi_level": {"−1.5 to 0 eV": 0.33, "−0.3 to 0 eV": 0.4, "0 to 0.3 eV": 0.46, "0 to 1.5 eV": 0.54}, "shares_at_the_fermi_level_percent": {"Ge 4p": 31, "Rh 4d": 29, "Ca 3d": 16, "Ge 4s": 5, "the rest": 19}, "states_at_the_fermi_level_per_eV_per_atom_of_its_element": {"Ca 3d": 0.41, "Rh 4d": 0.36, "Ge 4s": 0.065, "Ge 4p": 0.39}}, "ground_state": {"method": "r²SCAN", "program": "our DFT code", "energy_above_hull_meV_per_atom": 71, "magnetic_order": "none"}, "notes_on_the_results": {"notes": ["Within 1.5 eV of the Fermi level the density of states, per eV and atom and averaged over about 0.1 eV, is highest (0.80) at +0.75 eV. It stays above half of that from −0.18 to +1.28 eV. Within 1.5 eV of the Fermi level it is lowest (0.22) at the upper end of that range."]}, "run_times": {"this_property": ["Our DFT code, r²SCAN single point with density of states, 2 runs (6 atoms, 486 k-points, 2,560-point k-mesh for the density of states): 75 to 92 s each on 4 vCPUs (Intel Xeon).", "Of these, the runs added for the analysis of the shells (methods run: r²SCAN) used 6.1 vCPU-minutes.", "Of these, the runs added for the analysis of the Fermi level (methods run: r²SCAN) used 5.0 vCPU-minutes.", "A calculation may also rest on runs that weren't added for it."]}}